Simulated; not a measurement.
{"material": "amorphous Fe₃₉Co₃₁B₂₀Ta₁₀", "nominal_atomic_percent": {"B": 20.0, "Co": 31.0, "Fe": 39.0, "Ta": 10.0}, "how_its_cells_were_made": "The learned potential PET-OMat-S 1.0 cooled 4 melts of about 100 atoms (starting temperature 3500 to 3700 K) at 95 to 100 K/ps, with its pressure corrected to DFT's, to 45% of their starting temperature, and then to 300 K in a few ps. VASP, in r²SCAN at one k-point, with collinear spin from a ferromagnetic start, then relaxed each glass's atoms and volume at 0 K. So fast a quench leaves more disorder than a real glass has, and the composition may really crystallise or unmix.", "cell": "Number 4 of 4. One cell's values scatter about the glass's.", "atoms_in_the_cell": {"B": 20, "Co": 32, "Fe": 40, "Ta": 10}, "structure": {"method": "A learned potential's quench, relaxed in r²SCAN by VASP.", "cubic_cell_side_angstrom": 10.362, "positions_angstrom": {"B": [[7.87, 4.84, 2.1], [0.71, 0.29, 4.5], [7.44, 6.07, 3.22], [6.08, 8.62, 0.63], [3.5, 8.8, 2.49], [1.6, 1.11, 1.28], [0.17, 6.25, 8.89], [4.77, 0.72, 9.75], [6.87, 2.4, 4.13], [7.02, 3.61, 5.45], [1.91, 5.85, 2.35], [7.5, 9.67, 5.27], [2.94, 3.71, 9.75], [6.03, 8.98, 4.49], [0.44, 2.71, 7.19], [8.92, 5.51, 0.7], [1.45, 1.15, 7.33], [5.39, 2.23, 3.17], [9.38, 8.29, 2.08], [2.74, 6.44, 0.65]], "Co": [[7.6, 7.11, 1.41], [5.11, 3.39, 1.51], [3.28, 0.52, 8.34], [5.91, 6.73, 9.9], [3.66, 6.76, 2.74], [2.53, 2.65, 6.63], [3.05, 4.53, 1.27], [10.0, 7.2, 5.38], [0.27, 9.8, 1.29], [8.97, 3.54, 6.71], [9.0, 0.35, 3.71], [1.29, 3.06, 0.75], [5.34, 4.84, 5.87], [3.58, 6.72, 5.92], [1.02, 4.57, 7.26], [9.52, 3.75, 1.55], [1.12, 9.57, 7.6], [0.01, 1.93, 5.39], [4.08, 7.92, 0.68], [3.81, 8.58, 4.51], [2.02, 5.31, 9.25], [5.58, 8.64, 2.55], [0.06, 4.83, 5.12], [4.15, 2.84, 8.32], [6.82, 0.23, 10.09], [5.42, 9.97, 6.11], [2.91, 0.34, 5.85], [1.27, 4.06, 3.16], [1.61, 2.67, 8.78], [5.84, 2.47, 9.96], [3.73, 6.91, 8.75], [9.33, 5.81, 7.18]], "Fe": [[1.73, 6.65, 4.29], [4.69, 4.79, 9.81], [2.51, 4.55, 5.33], [7.81, 7.75, 6.15], [5.03, 9.12, 9.13], [9.79, 1.14, 7.9], [0.29, 1.84, 2.76], [4.01, 4.41, 3.51], [8.15, 6.14, 9.09], [7.98, 5.51, 5.24], [2.16, 2.09, 4.43], [9.66, 8.02, 7.96], [9.68, 7.52, 0.25], [3.16, 2.14, 2.4], [7.91, 1.97, 8.95], [1.52, 6.86, 7.12], [3.65, 4.86, 7.47], [1.63, 8.8, 5.46], [1.55, 7.87, 1.88], [8.89, 3.36, 3.97], [7.56, 8.34, 9.6], [7.89, 9.68, 1.57], [9.63, 9.72, 5.85], [6.65, 0.41, 3.69], [3.36, 1.95, 0.11], [1.27, 0.54, 9.61], [2.01, 10.22, 3.01], [7.23, 4.4, 0.12], [9.64, 1.51, 0.44], [5.32, 0.62, 1.49], [9.45, 9.8, 9.54], [6.41, 4.26, 3.55], [5.61, 5.76, 1.75], [5.67, 1.17, 7.88], [0.72, 5.58, 0.7], [4.26, 0.32, 3.73], [3.1, 10.03, 0.76], [7.96, 8.17, 3.76], [3.47, 8.74, 7.21], [0.13, 8.76, 3.67]], "Ta": [[7.52, 9.79, 7.68], [7.78, 1.5, 5.98], [9.74, 3.91, 9.26], [4.89, 2.38, 5.5], [6.66, 3.95, 7.8], [5.63, 6.72, 4.38], [7.48, 2.24, 1.81], [5.81, 6.98, 7.42], [9.76, 6.12, 2.9], [1.66, 8.11, 9.6]]}}, "density": {"method": "The volume that VASP's r²SCAN gave after the learned potential's quench.", "known_error": "Against 31 measured amorphous metals it was 3% high on average, and its root-mean-square error in a change was 9%.", "g_per_cm3": 9.17}}